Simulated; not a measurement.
{"formula": "Cr3Al9Si", "space_group": "P6_3/mmc", "property": "magnetic moments under pressure", "method": {"name": "r²SCAN, from cells of slightly less and more volume with the shape and atoms relaxed, at 0 K", "program": "dft", "known_error": "In our tests of r²SCAN on three strongly magnetic metals, the net moment's fall with pressure was within 12% of the measured one in two of them, but three times too small in YFe₂, and in 29 crystals whose d ln m/d ln V was 1 or more, another meta-GGA found no magnetic order in half, and typically differed by a factor of two in the rest."}, "notes": ["The remaining notes are on the crystal's structure and ground state.", "r²SCAN puts the magnetic metals Cr, Fe and Co too low in energy beside many of their compounds, so one that has been made can seem unstable, most of all where that element is among its competing phases.", "r²SCAN can give a metal moments that are too large, or that the real one lacks, and can choose the wrong order."], "caution": "Some of these results are doubtful; see the notes after them.", "structure": {"cell": {"a": 7.517, "c": 7.788}, "sites": [["Cr", "6h", 0.1165, 0.233, 0.25], ["Al", "6h", 0.4569, 0.9138, 0.25], ["Al", "12k", 0.2017, 0.4034, 0.5628], ["Si", "2a", 0, 0, 0]], "relaxed_in": "r²SCAN", "starting_structure": "a calculated one from the Materials Project"}, "values": {"log_moment_slope_with_log_volume": 5.68, "hydrostatic_bulk_modulus_GPa": 102}, "ground_state": {"method": "r²SCAN", "program": "dft", "energy_above_hull_meV_per_atom": 45, "magnetic_order": "ferrimagnetic", "kind_of_order_is_decided_in_this_method": false}, "notes_on_the_results": {"notes": ["With 2% less and more volume (steps of 0.02 in ln V), and the shape and atoms relaxed, in the same magnetic order, the pressure changes by +2.17 and −1.89 GPa, which is a bulk modulus of 102 GPa. Each 1% of volume changes a by 0.36% and c by 0.28%.", "The integral of the spin density's size, which is 0.46 μB per atom, changes by −10.90% when squeezed and by +11.83% when stretched, so d ln m/d ln V is 5.68. The net moment changes by −0.076 and +0.157 μB per formula unit.", "Its elastic constants didn't settle whether the structure is mechanically stable, and these results are for it with its symmetry kept.", "The remaining notes are on the crystal's structure and ground state.", "The magnetic order is undecided, since the lowest states are too close to rank with confidence.", "In its magnetic order, a distortion strains the crystal by up to 0.4% and shifts atoms by up to 0.02 Å, which is averaged out in the structure that is given."]}, "run_times": {"this_property": ["r²SCAN relaxation in a fixed cell, 6 runs (26 atoms, 240 k-points, spin-polarised): from 23 s (2 steps) to 4.3 min (4 steps) on 16 vCPUs (AMD EPYC), summing to 7.7 min."]}}